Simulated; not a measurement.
{"formula": "K2UOs3O12", "space_group": "C2", "property": "band gap", "method": {"name": "HSE06, without phonons or spin–orbit coupling", "program": "dft", "known_error": "In our one test on a magnet of a 4d or 5d metal HSE06's gap was about 2 eV wider than the measured one, and in 44 magnetic insulators of 3d metals it missed by 0.7 eV on average."}, "notes": ["Whether the gap is direct is judged in the zone of the magnetic cell, which is twice as large as the crystal's primitive cell and folds its bands.", "Spin–orbit coupling, which is left out, may narrow this gap, as it does those of UO₃'s forms by 0.4 to 1.0 eV (Wei et al., 2025).", "Without it, HSE06's gaps for four of those are 0.3 to 1.3 eV wider than the measured ones.", "HSE06 with spin–orbit coupling isn't set up here for magnets.", "An atomic sphere holds only a third to three quarters of a 4d or 5d ion's spin.", "The remaining notes are on the crystal's structure and ground state.", "Without a U, r²SCAN can turn an insulating oxide or halide with moments into a metal.", "The magnetic orders were compared without spin–orbit coupling, which is strong on Os, and can change which is lowest.", "r²SCAN can give a metal moments that are too large, or that the real one lacks, and can choose the wrong order."], "caution": "Some of these results are doubtful; see the notes after them.", "values": {"band_gap_eV": 0.36, "gap_type": "indirect", "least_direct_gap_eV": 0.72, "band_gap_with_spin_orbit_eV": null, "sizes_of_the_largest_moments_within_atomic_spheres_μB": {"Os": 1.11, "O": 0.19}}, "structure": {"cell": {"a": 12.41, "b": 7.213, "c": 7.464, "beta": 123.92}, "sites": [["K", "4c", 0.1233, 0, 0.8576], ["U", "2a", 0, 0.4286, 0], ["Os", "2b", 0, 0.4225, 0.5], ["Os", "4c", 0.2497, 0.1736, 0.4998], ["O", "4c", 0.0766, 0.4159, 0.8106], ["O", "4c", 0.114, 0.2223, 0.5407], ["O", "4c", 0.1177, 0.6026, 0.5333], ["O", "4c", 0.1292, 0.2176, 0.1897], ["O", "4c", 0.1347, 0.6298, 0.1886], ["O", "4c", 0.195, 0.9216, 0.4616]], "relaxed_in": "r²SCAN", "starting_structure": "a calculated one from the Alexandria database"}, "ground_state": {"method": "r²SCAN", "program": "dft", "energy_above_hull_meV_per_atom": 23, "band_gap_eV": 0.0, "band_gap_with_spin_orbit_eV": 0.0, "magnetic_order": "antiferromagnetic"}, "notes_on_the_results": {"notes": ["HSE06's run for the gap ends with other moments than the ground state's: the net moment per formula unit goes from 0.00 to 1.00 μB.", "HSE06 can hold up moments and open a false gap in a compound of a 4d or 5d metal that is really a metal, as many ruthenates and molybdates are.", "The remaining notes are on the crystal's structure and ground state.", "The crystal's relaxation began in space group R-3m with 18 atoms in the primitive cell, and didn't keep that symmetry."]}, "run_times": {"this_property": ["HSE06 single point with band energies, 3 runs (36 atoms, 36 k-points, spin-polarised): from 36 min to 73 min (both of those: bands at 13 k-points) on 32 vCPUs (Intel Xeon), summing to 3.0 h.", "PBEsol+U single point, 6 runs (36 atoms, 4 k-points, spin-polarised): 31 to 60 s each on 4 vCPUs (Intel Xeon), summing to 4.1 min.", "PBEsol+U search for the lowest filling of the orbitals (36 atoms, 4 k-points, spin-polarised, light settings): 15 min on 4 vCPUs (Intel Xeon).", "Together these used 96 vCPU-hours."]}}